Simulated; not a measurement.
{"formula": "Pt15Zn4Sb", "space_group": "P4/mmm", "property": "optical response and colour of a metal", "method": {"name": "r²SCAN", "program": "dft", "known_error": "In our tests on 21 metals, its reflectance near 633 nm missed the measured one by 4 percentage points in the median, but by 19 to 28 in copper, TiN and AuAl₂, and in an earlier test by 38 in VN."}, "notes": ["The spectrum is that of independent particles, without local fields or spin–orbit coupling. The free electrons' damping isn't calculated, but taken as 0.1 eV. The transitions between bands are smeared by 0.1 eV, and their lifetimes, which would smooth peaks and dips, are left out.", "A reflectance is a flat surface's at normal incidence, and the colour is that of its mirror reflection in daylight. They and ε are means over polarisations. The film is free-standing and has that mean ε, and the sunlight is AM1.5G. The sphere is far smaller than the wavelength, and a value for a range is a mean over photon energy.", "The lowest plasmon is taken as the first energy at which ε₁ rises through zero with an ε₂ under 2, or under 5 if that zero is sharp. The strongest peak of energy loss can lie far higher. Over 8 eV ε₁ often grazes zero, so the plasmon can be many eV wide, and another zero could have counted. Its energy hasn't been tested against measurement."], "structure": {"cell": {"a": 3.921, "c": 19.678}, "sites": [["Pt", "1a", 0, 0, 0], ["Pt", "2e", 0, 0.5, 0.5], ["Pt", "2g", 0, 0, 0.2052], ["Pt", "2g", 0, 0, 0.4017], ["Pt", "4i", 0, 0.5, 0.1074], ["Pt", "4i", 0, 0.5, 0.3037], ["Zn", "2h", 0.5, 0.5, 0.2071], ["Zn", "2h", 0.5, 0.5, 0.4017], ["Sb", "1c", 0.5, 0.5, 0]], "relaxed_in": "r²SCAN", "starting_structure": "a calculated one from the Alexandria database"}, "values": {"unscreened_plasma_energy_of_free_electrons_eV": 3.87, "least_unscreened_plasma_energy_over_polarisations_eV": 2.61, "polarisation_of_plasmon_and_onset": "across c", "lowest_plasmon_eV": 23.88, "interband_onset_eV": null, "reflectance_percent": {"450 nm": 61, "550 nm": 63, "633 nm": 63, "650 nm": 63}, "permittivity_at_633_nm": {"ε1": -3.8, "ε2": 31}, "interband_ε2": {"0.5 eV": 80, "0.75 eV": 51, "1 eV": 41, "1.25 eV": 37, "1.5 eV": 38, "2 eV": 31, "3 eV": 17, "5 eV": 6.2}, "plasmonic_quality_−ε1/ε2_at_633_nm": 0.12, "colour_CIELAB": {"L*": 83, "a*": -1, "b*": 2, "C*": 2}, "sunlight_absorbed_by_an_opaque_piece_percent": 35, "daylight_through_a_10_nm_film_percent": 15, "width_of_hyperbolic_range_eV": 0.0, "absorption_of_a_small_sphere_in_water_um2_per_um3": {"400 to 700 nm": 12, "700 to 1350 nm": 3.8}, "mean_interband_ε2_from_800_to_2500_nm": 46}, "ground_state": {"method": "r²SCAN", "program": "dft", "energy_above_hull_meV_per_atom": 13, "magnetic_order": "none"}, "notes_on_the_results": {"notes": ["The free electrons' plasma energy is 3.87 eV (4.4 across c and 2.6 along c). The plasmon is given for light polarised across c, where the crystal conducts best. That polarisation's ε₁ first rises through zero at 1.19 eV, but with an ε₂ of 37 that is too damped to count as a plasmon. The lowest zero that is sharp, or has little loss, is the plasmon at 23.88 eV.", "For light polarised across c, the ε₂ of the transitions between bands is already over 1 at 0.3 eV, the lowest energy that is looked at, so no onset is given. A clear window, in which it stays under 1 just above the plasmon, is looked for only where the plasmon lies under 5 eV.", "At 633 nm, depending on the polarisation, it reflects 64% across c and 60% along c, a contrast of 4 points.", "The absorption of a small sphere of it in water has no strong, clear peak between 0.5 and 5 eV, but rises to 79 μm² per μm³ by 5 eV. The sphere's plasmon needs ε₁ near −3.5 and a small ε₂.", "From 6.53 eV to 7.08 eV, ε₁ is negative for one polarisation and positive for another, and that is the widest of several such stretches. But to count as hyperbolic it has to be larger in size than ε₂ in both, and no such range is 0.05 eV wide. Within that stretch it comes nearest at 6.92 eV, where ε is 0.45 + 5.4i across c and −0.45 + 5.4i along c."]}, "run_times": {"this_property": ["r²SCAN single point with independent-particle optics (20 atoms, 256 k-points, 128-point k-mesh for the optics, 337 bands, k·p interpolation between the k-points): 5.1 min on 4 vCPUs (Intel Xeon)."]}}